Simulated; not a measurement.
{"series": "Ions by the loss of SiH3 from MH2(SiH3), in the gas", "what_changes": "the central atom, M", "about": "These values are gathered from the members' own records, and the series may have further members that aren't given here. A pair of members is compared in the methods that have both. The methods disagree on it if two put it in opposite orders, each by more than any stated margin, and it's otherwise too close to tell if one is within that margin. Signs are counted likewise. A percentage is null where the mean size is within the margin. Agreement between methods doesn't show that they're right.", "quantities": [{"quantity": "the threshold at 0 K of dissociative attachment, with the electron on what is lost, in eV", "methods_and_checks": ["A threshold is the least energy that an electron has to bring for the parts at rest, with no barrier or resonance calculated, and a negative one means that the step gives out energy. Single points in PySCF, in a triple-zeta basis with diffuse functions (quadruple zeta for CCSD(T)), on ωB97X-D3(BJ) structures, with a shared spin–orbit shift and, unless the value is vertical, zero-point energy. A member may never have been made. Each ion has the lowest form that any start reached. Other isomers weren't searched for, and may lie lower. Thresholds of attachment aren't checked against measurements."], "members": [{"member": "e⁻ + BH2(SiH3) → BH2 + SiH3⁻", "ωB97M-V": 2.27, "PBE0-D3(BJ)": 2.24, "r²SCAN-D4": 2.13, "B2GP-PLYP-D3(BJ)": 2.33, "CCSD(T)": 2.27}, {"member": "e⁻ + AlH2(SiH3) → AlH2 + SiH3⁻", "ωB97M-V": 1.57, "PBE0-D3(BJ)": 1.55, "r²SCAN-D4": 1.47, "B2GP-PLYP-D3(BJ)": 1.68, "CCSD(T)": 1.6}, {"member": "e⁻ + Si2H5 → SiH2 + SiH3⁻", "ωB97M-V": 0.86, "PBE0-D3(BJ)": 1.29, "r²SCAN-D4": 1.37, "B2GP-PLYP-D3(BJ)": 1.22, "CCSD(T)": 1.01}, {"member": "e⁻ + GeH2(SiH3) → GeH2 + SiH3⁻", "ωB97M-V": 0.57, "PBE0-D3(BJ)": 0.84, "r²SCAN-D4": 0.91, "B2GP-PLYP-D3(BJ)": 0.87, "CCSD(T)": 0.69}, {"member": "e⁻ + SnH2(SiH3) → SnH2 + SiH3⁻", "ωB97M-V": 0.3, "PBE0-D3(BJ)": 0.48, "r²SCAN-D4": 0.5, "B2GP-PLYP-D3(BJ)": 0.5, "CCSD(T)": 0.33}, {"member": "e⁻ + PH2(SiH3) → PH2 + SiH3⁻", "ωB97M-V": 1.61, "PBE0-D3(BJ)": 1.63, "r²SCAN-D4": 1.55, "B2GP-PLYP-D3(BJ)": 1.71, "CCSD(T)": 1.61}, {"member": "e⁻ + AsH2(SiH3) → AsH2 + SiH3⁻", "ωB97M-V": 1.32, "PBE0-D3(BJ)": 1.41, "r²SCAN-D4": 1.35, "B2GP-PLYP-D3(BJ)": 1.48, "CCSD(T)": 1.33}, {"member": "e⁻ + SbH2(SiH3) → SbH2 + SiH3⁻", "ωB97M-V": 1.01, "PBE0-D3(BJ)": 1.13, "r²SCAN-D4": 1.04, "B2GP-PLYP-D3(BJ)": 1.2, "CCSD(T)": 1.03}], "agreement": {"margin": 0.05, "all methods": {"on_each_member's_sign": {"agree": 8, "disagree": 0}, "on_each_pair's_order": {"agree": 25, "disagree": 1, "too_close_to_tell": 2}}, "PBE0-D3(BJ) against ωB97M-V": {"on_each_member's_sign": {"agree": 8, "disagree": 0}, "on_each_pair's_order": {"agree": 26, "disagree": 1, "too_close_to_tell": 1}, "mean_difference": 0.132, "mean_absolute_difference_as_percent_of_the_mean_size": 12.2, "mean_absolute_difference_in_changes_between_members_as_percent_of_their_mean_size": 24.2}, "r²SCAN-D4 against ωB97M-V": {"on_each_member's_sign": {"agree": 8, "disagree": 0}, "on_each_pair's_order": {"agree": 25, "disagree": 1, "too_close_to_tell": 2}, "mean_difference": 0.101, "mean_absolute_difference_as_percent_of_the_mean_size": 14.8, "mean_absolute_difference_in_changes_between_members_as_percent_of_their_mean_size": 35.1}, "B2GP-PLYP-D3(BJ) against ωB97M-V": {"on_each_member's_sign": {"agree": 8, "disagree": 0}, "on_each_pair's_order": {"agree": 26, "disagree": 0, "too_close_to_tell": 2}, "mean_difference": 0.185, "mean_absolute_difference_as_percent_of_the_mean_size": 15.6, "mean_absolute_difference_in_changes_between_members_as_percent_of_their_mean_size": 15.9}, "CCSD(T) against ωB97M-V": {"on_each_member's_sign": {"agree": 8, "disagree": 0}, "on_each_pair's_order": {"agree": 26, "disagree": 0, "too_close_to_tell": 2}, "mean_difference": 0.045, "mean_absolute_difference_as_percent_of_the_mean_size": 3.8, "mean_absolute_difference_in_changes_between_members_as_percent_of_their_mean_size": 8.0}}}, {"quantity": "the threshold at 0 K of dissociative ionisation, in eV", "methods_and_checks": ["A threshold is the least energy that an electron has to bring for the parts at rest, with no barrier or resonance calculated, and a negative one means that the step gives out energy. Single points in PySCF, in a triple-zeta basis with diffuse functions (quadruple zeta for CCSD(T)), on ωB97X-D3(BJ) structures, with a shared spin–orbit shift and, unless the value is vertical, zero-point energy. A member may never have been made. Each ion has the lowest form that any start reached. Other isomers weren't searched for, and may lie lower. The check that follows covers only the members that are marked as within it. On 16 measured thresholds of dissociative ionisation (of halomethanes, three hydrides and three carbonyls), ωB97M-V is off by a mean of 0.25 eV (2.1%), which passes the limit of 3% that was set beforehand, as do its trends."], "members": [{"member": "e⁻ + BH2(SiH3) → BH2⁺ + SiH3 + 2 e⁻", "ωB97M-V": 11.88, "PBE0-D3(BJ)": 11.99, "r²SCAN-D4": 11.95, "B2GP-PLYP-D3(BJ)": 11.78, "CCSD(T)": 11.86}, {"member": "e⁻ + AlH2(SiH3) → AlH2⁺ + SiH3 + 2 e⁻", "ωB97M-V": 9.98, "PBE0-D3(BJ)": 10.08, "r²SCAN-D4": 10.02, "B2GP-PLYP-D3(BJ)": 9.98, "CCSD(T)": 10.07}, {"member": "e⁻ + Si2H5 → SiH2⁺ + SiH3 + 2 e⁻", "ωB97M-V": 11.35, "PBE0-D3(BJ)": 11.53, "r²SCAN-D4": 11.52, "B2GP-PLYP-D3(BJ)": 11.37, "CCSD(T)": 11.49}, {"member": "e⁻ + GeH2(SiH3) → GeH2⁺ (as loosely held pieces) + SiH3 + 2 e⁻", "note": "GeH2⁺ has 2 stretched or broken Ge–H bonds (2.19 Å) and 1 new H–H contact at a bonding distance (0.77 Å). Without the long bonds, its pieces are Ge (Hirshfeld charge +0.82) and H2 (Hirshfeld charge +0.18). So this value isn't comparable with an intact ion's.", "ωB97M-V": 10.76, "PBE0-D3(BJ)": 10.96, "r²SCAN-D4": 11.08, "B2GP-PLYP-D3(BJ)": 10.86, "CCSD(T)": 10.95}, {"member": "e⁻ + SnH2(SiH3) → SnH2⁺ (as loosely held pieces) + SiH3 + 2 e⁻", "note": "SnH2⁺ has 2 stretched or broken Sn–H bonds (2.47 Å) and 1 new H–H contact at a bonding distance (0.76 Å). Without the long bonds, its pieces are Sn (Hirshfeld charge +0.86) and H2 (Hirshfeld charge +0.14). So this value isn't comparable with an intact ion's.", "ωB97M-V": 9.47, "PBE0-D3(BJ)": 9.55, "r²SCAN-D4": 9.59, "B2GP-PLYP-D3(BJ)": 9.37, "CCSD(T)": 9.45}, {"member": "e⁻ + PH2(SiH3) → PH2⁺ + SiH3 + 2 e⁻", "ωB97M-V": 12.74, "PBE0-D3(BJ)": 12.94, "r²SCAN-D4": 12.98, "B2GP-PLYP-D3(BJ)": 12.75, "CCSD(T)": 12.77}, {"member": "e⁻ + AsH2(SiH3) → AsH2⁺ + SiH3 + 2 e⁻", "ωB97M-V": 12.07, "PBE0-D3(BJ)": 12.22, "r²SCAN-D4": 12.29, "B2GP-PLYP-D3(BJ)": 12.07, "CCSD(T)": 12.06}, {"member": "e⁻ + SbH2(SiH3) → SbH2⁺ + SiH3 + 2 e⁻", "ωB97M-V": 11.1, "PBE0-D3(BJ)": 11.17, "r²SCAN-D4": 11.18, "B2GP-PLYP-D3(BJ)": 11.05, "CCSD(T)": 11.0}], "agreement": {"margin": 0.05, "all methods": {"on_each_member's_sign": {"agree": 8, "disagree": 0}, "on_each_pair's_order": {"agree": 27, "disagree": 0, "too_close_to_tell": 1}}, "PBE0-D3(BJ) against ωB97M-V": {"on_each_member's_sign": {"agree": 8, "disagree": 0}, "on_each_pair's_order": {"agree": 28, "disagree": 0}, "mean_difference": 0.136, "mean_absolute_difference_as_percent_of_the_mean_size": 1.2, "mean_absolute_difference_in_changes_between_members_as_percent_of_their_mean_size": 4.8}, "r²SCAN-D4 against ωB97M-V": {"on_each_member's_sign": {"agree": 8, "disagree": 0}, "on_each_pair's_order": {"agree": 28, "disagree": 0}, "mean_difference": 0.157, "mean_absolute_difference_as_percent_of_the_mean_size": 1.4, "mean_absolute_difference_in_changes_between_members_as_percent_of_their_mean_size": 8.9}, "B2GP-PLYP-D3(BJ) against ωB97M-V": {"on_each_member's_sign": {"agree": 8, "disagree": 0}, "on_each_pair's_order": {"agree": 28, "disagree": 0}, "mean_difference": -0.015, "mean_absolute_difference_as_percent_of_the_mean_size": 0.4, "mean_absolute_difference_in_changes_between_members_as_percent_of_their_mean_size": 5.9}, "CCSD(T) against ωB97M-V": {"on_each_member's_sign": {"agree": 8, "disagree": 0}, "on_each_pair's_order": {"agree": 27, "disagree": 0, "too_close_to_tell": 1}, "mean_difference": 0.0375, "mean_absolute_difference_as_percent_of_the_mean_size": 0.7, "mean_absolute_difference_in_changes_between_members_as_percent_of_their_mean_size": 8.7}}}, {"quantity": "the threshold at 0 K of dissociative attachment, with the electron on what remains, in eV", "methods_and_checks": ["A threshold is the least energy that an electron has to bring for the parts at rest, with no barrier or resonance calculated, and a negative one means that the step gives out energy. Single points in PySCF, in a triple-zeta basis with diffuse functions (quadruple zeta for CCSD(T)), on ωB97X-D3(BJ) structures, with a shared spin–orbit shift and, unless the value is vertical, zero-point energy. A member may never have been made. Each ion has the lowest form that any start reached. Other isomers weren't searched for, and may lie lower. Thresholds of attachment aren't checked against measurements."], "members": [{"member": "e⁻ + BH2(SiH3) → BH2⁻ + SiH3", "note": "The singlet of BH2⁻ lies too close to its triplet to be sure of its spin.", "ωB97M-V": 3.45, "PBE0-D3(BJ)": 3.15, "r²SCAN-D4": 2.91, "B2GP-PLYP-D3(BJ)": 3.42, "CCSD(T)": 3.39}, {"member": "e⁻ + AlH2(SiH3) → AlH2⁻ + SiH3", "ωB97M-V": 1.91, "PBE0-D3(BJ)": 1.87, "r²SCAN-D4": 1.81, "B2GP-PLYP-D3(BJ)": 1.99, "CCSD(T)": 1.86}, {"member": "e⁻ + Si2H5 → SiH2⁻ + SiH3", "ωB97M-V": 1.33, "PBE0-D3(BJ)": 1.36, "r²SCAN-D4": 1.27, "B2GP-PLYP-D3(BJ)": 1.44, "CCSD(T)": 1.32}, {"member": "e⁻ + GeH2(SiH3) → GeH2⁻ + SiH3", "ωB97M-V": 1.01, "PBE0-D3(BJ)": 1.0, "r²SCAN-D4": 0.89, "B2GP-PLYP-D3(BJ)": 1.09, "CCSD(T)": 1.0}, {"member": "e⁻ + SnH2(SiH3) → SnH2⁻ + SiH3", "ωB97M-V": 0.61, "PBE0-D3(BJ)": 0.56, "r²SCAN-D4": 0.43, "B2GP-PLYP-D3(BJ)": 0.63, "CCSD(T)": 0.53}, {"member": "e⁻ + PH2(SiH3) → PH2⁻ + SiH3", "ωB97M-V": 1.83, "PBE0-D3(BJ)": 1.81, "r²SCAN-D4": 1.69, "B2GP-PLYP-D3(BJ)": 1.85, "CCSD(T)": 1.77}, {"member": "e⁻ + AsH2(SiH3) → AsH2⁻ + SiH3", "ωB97M-V": 1.57, "PBE0-D3(BJ)": 1.56, "r²SCAN-D4": 1.46, "B2GP-PLYP-D3(BJ)": 1.6, "CCSD(T)": 1.49}, {"member": "e⁻ + SbH2(SiH3) → SbH2⁻ + SiH3", "ωB97M-V": 1.15, "PBE0-D3(BJ)": 1.14, "r²SCAN-D4": 1.03, "B2GP-PLYP-D3(BJ)": 1.2, "CCSD(T)": 1.07}], "agreement": {"margin": 0.05, "all methods": {"on_each_member's_sign": {"agree": 8, "disagree": 0}, "on_each_pair's_order": {"agree": 28, "disagree": 0}}, "PBE0-D3(BJ) against ωB97M-V": {"on_each_member's_sign": {"agree": 8, "disagree": 0}, "on_each_pair's_order": {"agree": 28, "disagree": 0}, "mean_difference": -0.0513, "mean_absolute_difference_as_percent_of_the_mean_size": 3.7, "mean_absolute_difference_in_changes_between_members_as_percent_of_their_mean_size": 9.8}, "r²SCAN-D4 against ωB97M-V": {"on_each_member's_sign": {"agree": 8, "disagree": 0}, "on_each_pair's_order": {"agree": 28, "disagree": 0}, "mean_difference": -0.171, "mean_absolute_difference_as_percent_of_the_mean_size": 10.7, "mean_absolute_difference_in_changes_between_members_as_percent_of_their_mean_size": 14.4}, "B2GP-PLYP-D3(BJ) against ωB97M-V": {"on_each_member's_sign": {"agree": 8, "disagree": 0}, "on_each_pair's_order": {"agree": 28, "disagree": 0}, "mean_difference": 0.045, "mean_absolute_difference_as_percent_of_the_mean_size": 3.3, "mean_absolute_difference_in_changes_between_members_as_percent_of_their_mean_size": 5.6}, "CCSD(T) against ωB97M-V": {"on_each_member's_sign": {"agree": 8, "disagree": 0}, "on_each_pair's_order": {"agree": 28, "disagree": 0}, "mean_difference": -0.0537, "mean_absolute_difference_as_percent_of_the_mean_size": 3.3, "mean_absolute_difference_in_changes_between_members_as_percent_of_their_mean_size": 3.5}}}]}